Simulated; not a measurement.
{"formula": "MgHfZr", "space_group": "P4/nmm", "property": "relaxed structure and formation energy", "method": {"name": "r²SCAN", "program": "dft", "known_error": "On alloys and other crystals with few anions or none in our tests, it missed measured formation enthalpies by 0.05 eV per atom and volumes by 1.5% on average. Its competing phases and elements may have used any of our builds. Put on one zero, their energies agreed within 0.13 meV per atom in nine of ten, but about one magnetic run in fifty ended in another state."}, "notes": ["A learned potential took the relaxation's first steps, and DFT finished it. No distortion of lower symmetry was looked for, except any that an order of spins or orbitals brings, so the crystal may be unstable against one.", "The values with spin–orbit coupling rest on a further run, with no atom moved. All the others leave it out.", "The hull is built from a list of measured and predicted phases of these elements, in the same method. Most of those were relaxed by a learned potential and then loosely by DFT, which in a few left the potential's cell as it was.", "In our tests the cohesive energies of 22 transition metals missed by 0.4 eV per atom on average, and a compound carries its elements' errors in proportion.", "The states at the Fermi level are averaged over about 0.1 eV.", "The formation energy is relative to hcp Mg, hcp Hf and ω-Zr (lower in r²SCAN than its usual form).", "Our list of phases has no other structure of this formula, so none was compared."], "structure": {"origin_choice": 2, "cell": {"a": 3.171, "c": 13.486}, "sites": [["Mg", "2c", 0.25, 0.25, 0.0808], ["Hf", "2c", 0.25, 0.25, 0.4184], ["Zr", "2c", 0.25, 0.25, 0.7472]], "relaxed_in": "r²SCAN", "before_relaxation": {"source": "a calculated one from the Alexandria database", "space_group": "P4/nmm", "origin_choice": 2, "cell": {"a": 3.172, "c": 13.473}, "sites": [["Mg", "2c", 0.25, 0.25, 0.0814], ["Hf", "2c", 0.25, 0.25, 0.4187], ["Zr", "2c", 0.25, 0.25, 0.7472]]}}, "values": {"formation_energy_eV_per_atom": 0.002, "energy_above_hull_meV_per_atom": 22, "cohesive_energy_eV_per_atom": 4.59, "band_gap_eV": 0.0, "states_at_fermi_level_per_eV_per_atom": 0.89, "unenhanced_sommerfeld_coefficient_mJ_per_K2_per_mol_of_atoms": 2.1, "density_g_per_cm3": 7.2, "volume_Å3_per_atom": 22.6, "magnetic_order": "none", "formation_energy_with_spin_orbit_eV_per_atom": 0.0, "band_gap_with_spin_orbit_eV": 0.0, "states_at_fermi_level_with_spin_orbit_per_eV_per_atom": 0.88, "dimensions_of_bonding": 3, "is_polar": false, "nearest_neighbours_Å": {"Mg–Mg": 3.13, "Hf–Hf": 3.14, "Hf–Zr": 3.16}, "neighbours": {"Mg": "8 Mg (4 at 3.13 and 4 at 3.17 Å) and 4 Zr at 3.23 Å [cuboctahedron]", "Hf": "8 Hf (4 at 3.14 and 4 at 3.17 Å) and 4 Zr at 3.16 Å [cuboctahedron]", "Zr": "4 Hf at 3.16 Å, 4 Zr at 3.17 Å and 4 Mg at 3.23 Å [cuboctahedron]"}, "lowest_mixture_of_other_formulas": [{"formula": "Mg2HfZr2", "space_group": "I4/mmm", "share_of_atoms": 0.417, "formation_energy_eV_per_atom": -0.023, "structure_is_from": "Alexandria"}, {"formula": "MgHf", "space_group": "P4/nmm", "share_of_atoms": 0.333, "formation_energy_eV_per_atom": -0.007, "structure_is_from": "Alexandria"}, {"formula": "HfZr2", "space_group": "P6/mmm", "share_of_atoms": 0.25, "formation_energy_eV_per_atom": -0.03, "structure_is_from": "OQMD"}], "energy_above_that_mixture_meV_per_atom": 22}, "notes_on_the_results": {"notes": ["No lower state came from starting with parallel or opposed spins."]}, "run_times": {"relaxation_and_ground_state": ["The learned potential PET-MAD, first guess at the structure, which DFT may not use (6 atoms): 14 s on 4 vCPUs (Intel Xeon).", "r²SCAN single point, 14 runs: from 8 s (6 atoms, 256 k-points, light settings) to 35 s (12 atoms, 128 k-points, spin-polarised, light settings) on 4 vCPUs (AMD EPYC), summing to 3.7 min.", "r²SCAN single point (12 atoms, 128 k-points, spin-polarised, light settings): 19 s on 16 vCPUs (AMD EPYC).", "r²SCAN relaxation (6 atoms, 288 k-points, 5 steps): 16 s on 4 vCPUs (AMD EPYC).", "r²SCAN single point with band energies (6 atoms, 288 k-points, bands at 175 k-points): 20 s on 4 vCPUs (AMD EPYC).", "r²SCAN single point with density of states (6 atoms, 243 k-points, 1,944-point k-mesh for the density of states): 13 s on 4 vCPUs (AMD EPYC).", "r²SCAN+SOC single point with density of states (6 atoms, 243 k-points, 1,944-point k-mesh for the density of states): 14 s on 16 vCPUs (AMD EPYC).", "Together these used 28 vCPU-minutes."]}}